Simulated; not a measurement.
{"formula": "Ca2As2O7", "space_group": "C2/m", "property": "Seebeck coefficient against doping and temperature", "of": {"carriers": "electrons"}, "method": {"name": "Boltzmann equation at a constant relaxation time, on r²SCAN's bands with spin–orbit coupling", "program": "The DFT code and BoltzTraP2 26.3.1"}, "notes": ["BoltzTraP2 interpolated the bands from 174 k-points that symmetry leaves distinct, and misses further points near the edges by about 1 meV.", "Each mass is that of one parabolic band with as many electrons and the same conductivity or Seebeck coefficient.", "The values without an axis are for grains of all orientations side by side. In so low a symmetry the axes are the conductivity's principal ones, which are found anew at each doping and temperature.", "While one sign of carrier conducts, the coefficient depends on how the relaxation time changes with energy, and not on its length. The second set of values has scattering in proportion to the density of states, which in doped crystals missed measurements by more, nearly always falling short, and sometimes had the wrong sign.", "The highest power factor is sought among the dopings of 10¹⁷ to 10²¹ per cm³ that give the coefficient the carriers' own sign, and leave the Fermi level within 0.5 eV of the gap.", "Doping only moves the Fermi level in the static crystal's bands, which is crude at 10²¹ per cm³. Phonon drag and polarons are left out, and whether the crystal can be so doped or so heated isn't calculated.", "The remaining notes are on the crystal's structure and ground state.", "A real form can lie above another if it is made at high pressure or temperature. DFT can also misrank two forms, as r²SCAN puts rutile above anatase, and hcp Co above bcc.", "The gap in r²SCAN is typically 20 to 30% too narrow, by our tests."], "caution": "Some of these results are doubtful; see the notes after them.", "structure": {"cell": {"a": 7.064, "b": 9.321, "c": 4.909, "beta": 101.5}, "sites": [["Ca", "4g", 0, 0.3067, 0], ["As", "4i", 0.226, 0, 0.4092], ["O", "2c", 0, 0, 0.5], ["O", "4i", 0.381, 0, 0.7135], ["O", "8j", 0.2341, 0.1494, 0.2237]], "relaxed_in": "r²SCAN", "starting_structure": "a calculated one from the Materials Project"}, "values": {"net_doping_per_cm3": [1e+18, 1e+19, 1e+20, 1e+21], "seebeck_coefficient_microvolt_per_K": {"300 K": [-411, -220, -73, null], "600 K": [-503, -307, -132, null], "900 K": [-557, -360, -176, null]}, "seebeck_coefficient_with_scattering_by_density_of_states_microvolt_per_K": {"300 K": [-360, -174, -45, null], "600 K": [-450, -256, -89, null], "900 K": [-502, -305, -124, null]}, "seebeck_coefficient_by_axis_microvolt_per_K": {"best conducting": {"300 K": [-412, -221, -74, null], "600 K": [-504, -309, -134, null], "900 K": [-560, -363, -179, null]}, "second": {"300 K": [-410, -219, -73, null], "600 K": [-501, -305, -131, null], "900 K": [-557, -360, -175, null]}, "third": {"300 K": [-411, -220, -72, null], "600 K": [-502, -306, -129, null], "900 K": [-554, -357, -171, null]}}, "conductivity_over_relaxation_time_1e18_per_ohm_m_s": {"300 K": [0.053, 0.52, 4.9, null], "600 K": [0.05, 0.5, 4.7, null], "900 K": [0.047, 0.47, 4.5, null]}, "conductivity_over_relaxation_time_by_axis_1e18_per_ohm_m_s": {"best conducting": {"300 K": [0.066, 0.66, 6.3, null], "600 K": [0.064, 0.63, 6.1, null], "900 K": [0.061, 0.61, 5.9, null]}, "second": {"300 K": [0.046, 0.45, 4.2, null], "600 K": [0.043, 0.43, 4.1, null], "900 K": [0.041, 0.4, 3.9, null]}, "third": {"300 K": [0.045, 0.45, 4.2, null], "600 K": [0.043, 0.43, 4.0, null], "900 K": [0.04, 0.4, 3.8, null]}}, "fermi_level_above_the_conduction_band_bottom_eV": {"300 K": [-0.06, 0.01, 0.14, null], "600 K": [-0.17, -0.05, 0.12, null], "900 K": [-0.31, -0.13, 0.09, null]}, "conductivity_mass_in_electron_masses": {"300 K": [0.54, 0.54, 0.58, null], "600 K": [0.56, 0.57, 0.6, null], "900 K": [0.6, 0.6, 0.63, null]}, "seebeck_mass_in_electron_masses": {"300 K": [0.53, 0.53, 0.54, null], "600 K": [0.54, 0.54, 0.55, null], "900 K": [0.55, 0.55, 0.56, null]}, "highest_power_factor_over_relaxation_time_1e10_W_per_m_K2_s": {"300 K": 3.0, "600 K": 8.2, "900 K": 14}, "doping_at_that_power_factor_per_cm3": {"300 K": 3e+19, "600 K": 9e+19, "900 K": 2e+20}, "seebeck_coefficient_at_that_power_factor_microvolt_per_K": {"300 K": -131, "600 K": -136, "900 K": -141}, "gap_of_these_bands_eV": 4.47}, "ground_state": {"method": "r²SCAN", "program": "dft", "energy_above_hull_meV_per_atom": 9, "magnetic_order": "none"}, "notes_on_the_results": {"notes": ["The bands have a gap of 4.47 eV, against a gap of 4.47 eV without spin–orbit coupling.", "Within 0.3 eV of their bottom, the conduction bands have minima at Γ (one valley).", "A null Seebeck coefficient at one doping is where the Fermi level would lie over 0.5 eV beyond the gap, which wasn't calculated.", "The remaining notes are on the crystal's structure and ground state.", "The crystal lies 9 meV per atom above another structure of this formula, one built by analogy with a form of Ca₂V₂O₇, in space group P-1."], "on_the_method": {"known_error": "In our only tests with gaps over 1 eV in r²SCAN, on three oxides and TiCoSb, whose gaps reach 2.2 eV, it fell short of all 14 measured coefficients, typically by a third."}}, "run_times": {"this_property": ["r²SCAN+SOC single point with band energies, 3 runs (11 atoms, 60 k-points): from 13 s (bands at 33 k-points) to 24 s (bands at 84 k-points) on 16 vCPUs (AMD EPYC), summing to 55 s.", "BoltzTraP2, band interpolation and Boltzmann transport (11 atoms, 10 bands, 174 irreducible k-points): 6 s on 4 vCPUs (AMD EPYC).", "BoltzTraP2, band interpolation and search for valleys (11 atoms, 10 bands, 174 irreducible k-points): 3 s on 4 vCPUs (AMD EPYC).", "Together these used 15 vCPU-minutes."]}}